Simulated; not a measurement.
{"formula": "SrAlSb", "space_group": "Pnma", "property": "relaxed structure and formation energy", "method": {"name": "r²SCAN+rVV10", "program": "dft"}, "notes": ["A learned potential took the relaxation's first steps, and DFT finished it. No distortion of lower symmetry was looked for, except any that an order of spins or orbitals brings, so the crystal may be unstable against one.", "The values with spin–orbit coupling rest on a further run, with no atom moved. All the others leave it out.", "The hull is built from a list of measured and predicted phases of these elements, in the same method. Most of those were relaxed by a learned potential and then loosely by DFT, which in a few left the potential's cell as it was.", "The formation energy is relative to fcc Sr (ferromagnetic in r²SCAN+rVV10, unlike the real metal; the moments lower that metal by about 8 meV per Sr atom), fcc Al and rhombohedral Sb.", "Our list of phases has no other structure of this formula, so none was compared."], "caution": "Some of these results are doubtful; see the notes after them.", "structure": {"cell": {"a": 8.011, "b": 4.878, "c": 9.304}, "sites": [["Sr", "4c", 0.1217, 0.25, 0.172], ["Al", "4c", 0.4937, 0.25, 0.9341], ["Sb", "4c", 0.1646, 0.25, 0.8238]], "relaxed_in": "r²SCAN+rVV10", "before_relaxation": {"source": "a guess, made by putting other elements into a known structure and scaling its cell", "space_group": "Pnma", "cell": {"a": 7.925, "b": 4.83, "c": 9.705}, "sites": [["Sr", "4c", 0.1376, 0.25, 0.166], ["Al", "4c", 0.4891, 0.25, 0.9289], ["Sb", "4c", 0.1478, 0.25, 0.8297]]}}, "values": {"formation_energy_eV_per_atom": -0.738, "energy_above_hull_meV_per_atom": 99, "cohesive_energy_eV_per_atom": 3.57, "band_gap_eV": 0.0, "states_at_fermi_level_per_eV_per_atom": 0.08, "unenhanced_sommerfeld_coefficient_mJ_per_K2_per_mol_of_atoms": 0.19, "density_g_per_cm3": 4.32, "volume_Å3_per_atom": 30.3, "magnetic_order": "none", "formation_energy_with_spin_orbit_eV_per_atom": -0.738, "band_gap_with_spin_orbit_eV": 0.0, "states_at_fermi_level_with_spin_orbit_per_eV_per_atom": 0.08, "dimensions_of_bonding": 3, "is_polar": false, "nearest_neighbours_Å": {"Al–Al": 2.73, "Al–Sb": 2.76, "Sr–Sb": 3.26}, "neighbours": {"Sr": "5 Sb (1 at 3.26, 2 at 3.30 and 2 at 3.35 Å) and 4 Al (2 at 3.57, 1 at 3.71 and 1 at 3.81 Å)", "Al": "2 Al at 2.73 Å, 2 Sb at 2.76 and 2.83 Å and 4 Sr (2 at 3.57, 1 at 3.71 and 1 at 3.81 Å)", "Sb": "2 Al at 2.76 and 2.83 Å (141° apart) and 5 Sr (1 at 3.26, 2 at 3.30 and 2 at 3.35 Å)"}, "lowest_mixture_of_other_formulas": [{"formula": "Sr3AlSb3", "space_group": "Cmce", "share_of_atoms": 0.778, "formation_energy_eV_per_atom": -1.076, "structure_is_from": "the Materials Project"}, {"formula": "Al", "share_of_atoms": 0.222}], "energy_above_that_mixture_meV_per_atom": 99}, "notes_on_the_results": {"notes": ["The states at the Fermi level are averaged over about 0.1 eV. Its bands overlap so little that this average may be what gives it most of them, so they and the Sommerfeld coefficient are only rough.", "No moments survive from a start with parallel spins.", "It has no gap, as the valence and conduction bands overlap, by at least 0.10 eV.", "With spin–orbit coupling it has no gap, as the valence and conduction bands overlap by at least 0.09 eV. Without it there is none, as they overlap by at least 0.10 eV. The two overlaps come from different k-points, so a change in them needn't all be the coupling's.", "Its bands, in r²SCAN+rVV10, touch or overlap only slightly, and that functional can close a real gap."], "on_the_method": {"known_error": "On compounds with a large volume per atom in our tests, it missed measured formation enthalpies by 0.06 eV per atom and volumes by 1.7% on average. Its competing phases and elements may have used any of our builds. Put on one zero, their energies agreed within 0.13 meV per atom in nine of ten, but about one magnetic run in fifty ended in another state."}}, "run_times": {"relaxation_and_ground_state": ["The learned potential PET-MAD, first guess at the structure, which DFT may not use (12 atoms): 13 s on 4 vCPUs (AMD EPYC).", "r²SCAN+rVV10 single point, 2 runs (12 atoms): 8 s (90 k-points, light settings) and 16 s (45 k-points, spin-polarised) on 4 vCPUs.", "r²SCAN+rVV10 single point, 2 runs (12 atoms): 9 s (240 k-points) and 10 s (90 k-points, spin-polarised, light settings) on 16 vCPUs (AMD EPYC).", "r²SCAN+rVV10 relaxation (12 atoms, 108 k-points, 6 steps): 10 s on 16 vCPUs (AMD EPYC).", "r²SCAN+rVV10 single point with band energies, 4 runs (12 atoms, 144 k-points): from 9 s (bands at 41 k-points) to 16 s (bands at 144 k-points) on 16 vCPUs (AMD EPYC), summing to 48 s.", "r²SCAN+rVV10 single point with density of states (12 atoms, 54 k-points, 432-point k-mesh for the density of states): 11 s on 16 vCPUs (AMD EPYC).", "r²SCAN+rVV10+SOC single point with density of states (12 atoms, 54 k-points, 432-point k-mesh for the density of states): 1.7 min on 16 vCPUs (AMD EPYC).", "r²SCAN+rVV10+SOC single point with band energies (12 atoms, 54 k-points, bands at 13 k-points): 12 s on 16 vCPUs (AMD EPYC).", "Together these used 56 vCPU-minutes."]}}